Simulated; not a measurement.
{"formula": "Ba5Ga6H2", "space_group": "P-3c1", "property": "spin–orbit splittings at the band edges", "method": {"name": "r²SCAN with spin–orbit coupling", "program": "dft", "known_error": "In our tests on 11 semiconductors with no atom heavier than tellurium, r²SCAN's split-off energies were typically 5% under the measured ones (in Carrier and Wei, arXiv:cond-mat/0403409), while its gaps are usually too narrow, and its spin splittings have had only one test against measurement (Sakano et al., arXiv:1205.3005)."}, "notes": ["The bands, and so the gap, were made self-consistent with spin–orbit coupling, with no atom moved.", "The crystal has an inversion, which with time reversal keeps every level twofold, so no band's spins are split.", "Coordinates of k are in the reciprocal axes of the conventional cell."], "structure": {"cell": {"a": 7.78, "c": 14.472}, "sites": [["Ba", "4d", "1/3", "2/3", 0.018], ["Ba", "6f", 0.3528, 0, 0.25], ["Ga", "12g", 0.0167, 0.2066, 0.9237], ["H", "4d", "1/3", "2/3", 0.2034]], "relaxed_in": "r²SCAN", "starting_structure": "a calculated one from the Materials Project"}, "values": {"r²SCAN_gap_without_the_coupling_eV": 0.62, "r²SCAN_gap_with_the_coupling_eV": 0.62, "valence_top_at": "Γ", "conduction_bottom_at": "near k = (0, 0.25, 0.02)", "valence_spin_splitting_meV": 0, "valence_spin_splitting_coefficient_α_eV_Å": 0, "conduction_spin_splitting_meV": 0, "conduction_spin_splitting_coefficient_α_eV_Å": 0}, "ground_state": {"method": "r²SCAN", "program": "dft", "energy_above_hull_meV_per_atom": 0, "magnetic_order": "none"}, "notes_on_the_results": {"notes": ["Without the coupling, neither edge is a threefold level that lies clear of the other bands, so no split-off energy is given.", "The remaining notes are on the crystal's structure and ground state.", "The crystal's relaxation began in space group P3c1 with 26 atoms in the primitive cell, and ended within 0.03 Å of the higher symmetry of space group P-3c1.", "At its size, the gap in r²SCAN is typically 20 to 40% too narrow, by our tests, and can be under half the real one."]}, "run_times": {"this_property": ["r²SCAN+SOC single point with band energies (26 atoms, 36 k-points, with a search for the band edges over many further k-points): 38 s on 16 vCPUs (AMD EPYC)."]}}